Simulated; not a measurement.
{"step": "Mo((CH3)3CN)2(N(CH3)2)2* → Mo((CH3)3CN)(N(CH3)2)2* + (CH3)3CN*", "covered_by": "(CH3)3CN*, 3 in the cell, or 1.8 a nm²", "face": "Mo(321)", "about": "Part of a network of reactions for the thermal atomic layer deposition of Mo on itself. The slab was cut from the crystal at rev-vdW-DF2's lattice (a = 3.149 Å), and is 8.2 Å thick, with its lowest 45% of atoms held. It has narrow (110) terraces, between close-packed steps. In rev-vdW-DF2's tests of this slab with Cl, CO and an adatom, a finer k-mesh than the energies' moved an energy of adsorption by up to 0.02 eV (0.9%), a wider cell (where the site was the same) by 0.010 eV (0.5%), and more held layers by 0.007 eV (0.4%), where the percentages are of those energies' mean size.", "method": "Plane-wave PAW DFT in our DFT code. rev-vdW-DF2 made the structures and vibrations, from starts that learned potentials proposed, and r²SCAN+rVV10, optB88-vdW and RPBE are single points on those structures. optB88-vdW is close kin to rev-vdW-DF2, so their agreement shows little. RPBE has no dispersion, so it binds large fragments too weakly, to the slab and to each other. A star marks what is adsorbed. Energies are electronic, with no zero-point energy unless they say so. PET-MAD ran with D3 dispersion. The slab is Mo99, with its lowest 45 atoms held, in a cell of 1.67 nm² by 27.5 Å, with a dipole correction. Its k-mesh is 2×2 shifted for structures and 2×2 shifted for energies, which are extrapolated from a Gaussian smearing of 0.2 eV. Each energy had a search for lower electronic states. rev-vdW-DF2's also tested for a magnet, and the other methods have spin only where it found one. In a bond or a structure the slab's atoms are marked (s) and the layer's (l), and z is from the slab's highest atom under the layer alone. Atoms count as bonded within 1.22 times the sum of their covalent radii plus 0.1 Å, and hollows of different stacking aren't told apart. Wavenumbers are with the slab held still, so by the reduced mass the stretch of a bond to one of its atoms is too low, by up to about half where that atom is much the lighter. The layer is held still too, so the stretch of a heavy atom's bond to one of its light atoms can be several times too low. The layer's copies are spectators, and whatever the equation names is added to them. Every structure has that same count, which stay whole on the slab but are arranged anew, and its energy is taken against the layer alone, as its own search arranged it, which needn't be the lowest way. What is added can squeeze the spectators into the rest of a small cell, which can cost more than on a wide face at this coverage. Only a metal atom that is added, bare or in a complex, may bond to spectators, and not if one of its ligands is their like. Any other bond to one counts as another species, and so as another step. Whether such a layer would form, or last at a process's temperature, isn't tested here. Each reactant and product is at its lowest found, in a cell of its own with the whole layer. But Mo((CH3)3CN)2(N(CH3)2)2* was sought by landing the free molecule, so a lower form may lie behind a barrier. A path may pass through such a form, and the values still count from the given one.", "the_layer_alone_in_rev-vdW-DF2": {"copies_by_their_bonds": {"N to 3 Mo": 3}}, "search": "The learned potential PET-MAD began 18 scans and 40 guesses with the bonds half made, tried tops in 112 further arrangements of the spectators, and refined the lowest. DFT tried 2 of its lowest paths, and a lower one may exist. Moves between sites, of the spectators too, are taken to be faster than the step.", "known_errors": ["Against 15 barriers of small molecules on Ru, Rh, Ir and NiAl, derived from measurements (three are those of functionals that match molecular beams, one of them RPBE), the mean absolute error was 0.41 eV (46% of the mean size) in rev-vdW-DF2, 0.50 (55%) in r²SCAN+rVV10, 0.35 (39%) in optB88-vdW and 0.16 (18%) in RPBE. On average rev-vdW-DF2 put the 7 from the gas 0.56 eV (77%) too low, the 5 splittings on the surface 0.29 eV (31%) too low and the 3 recombinations 0.28 eV (22%) too high. In rev-vdW-DF2, 29 differences between them of over 0.2 eV (0.87 on average) were 58% off, and 86% had the right sign. So rev-vdW-DF2 missed our pass mark (0.2 eV and 25%, with differences under 50% off and 85% right in sign). RPBE met it. Trends between faces are barely tested. No measured case had a halogen, a precursor or a large ligand, or was on Mo or a silicide.", "In all 26 whole reactions that were checked against tabulated enthalpies (of metal halides, carbonyls and RuO₄), all four methods put the way from the gaseous precursor to the film too far uphill, by a mean 1.6 to 1.9 eV a molecule (47% to 57% of the mean size). Their spread doesn't show this error, and how it's shared among the steps is unknown.", "That check is of clean faces. Among spectators only two values were checked, water's binding among O on Ru and CO's barrier to burning among O on Rh (with 0.44 of a layer, against the measured 0.5), and the mean absolute error was 0.18 eV (20% of the mean size) in rev-vdW-DF2, 0.33 (37%) in r²SCAN+rVV10, 0.18 (21%) in optB88-vdW and 0.27 (30%) in RPBE. These are too few for a pass.", "A lower arrangement may exist. A fragment that is no step's reactant has seldom had such a start.", "Of 161 random states and tops on covered faces, a search twice as long from another seed found one lower by over 0.1 eV for 29 (18%), by 1.12 eV at most, and only a higher one for 25. It found one for 1 of the 2 that had none.", "In 14 random cases with no spin in the narrower cells, VASP's r²SCAN+rVV10 gave the saddles' heights over their two ends within 0.008 eV of this program's on average (1.0% of their mean size), and 0.04 eV at worst."], "outcome": "The top is a saddle that was converged on DFT's forces, with a negative curvature along its mode. DFT relaxations from its two sides gave the structures before and after it. Those could stop at 0.05 eV/Å, so either may be a shelf and no true minimum.", "top_above_the_reactants_eV": {"covered": {"rev-vdW-DF2": 0.63, "r²SCAN+rVV10": 0.63, "optB88-vdW": 0.61, "RPBE": 1.43, "range": "0.82 eV, 99% of their mean size (0.02 eV without RPBE)"}}, "top_above_the_free_molecule_eV": {"covered": {"rev-vdW-DF2": -3.02, "r²SCAN+rVV10": -3.57, "optB88-vdW": -3.32, "RPBE": 1.77, "range": "5.34 eV, 183% of their mean size (0.55 eV without RPBE)", "signs": "differ, but only by RPBE's"}}, "entrance": "PET-MAD pressed the molecule through the layer onto the slab and lifted it off in several ways, and DFT relaxed only the highest point of the lowest one or two, with the height of its centre held and springs that keep its bonds from stretching far, which can raise it. A point whose layer then moved by over 0.8 Å is passed over, so the easiest way in may be lower. It lay 5.7 Å from the slab, and at -0.24 eV against the free molecule in rev-vdW-DF2. So no clear barrier over the gas was seen, but the potential may hide one further in. The layer moved by up to 0.3 Å in that relaxation, so a point further in may lie higher.", "rates": {"about": "By transition-state theory, at kT/h over the highest in free energy of the top and the two sides, with no tunnelling, diffusion or count of equivalent paths. Where two fragments meet, a constant is per site, and is to be multiplied by both coverages. The adsorbate's atoms vibrate harmonically on a rigid slab, with imaginary modes and those under 50 cm⁻¹ raised to that, which understates the entropy of what is loosely bound. They leave out the layer's own vibrations and the entropy of its arrangements. The products apart have no energy here, so no rise to them is counted.", "°C": [200, 300, 400], "forward": {"rev-vdW-DF2_zero_point_change_to_the_top_eV": -0.08, "rev-vdW-DF2_prefactor_over_the_top_at_300_°C_per_s": "4.9e+11", "log10_rate_constant_per_s": {"rev-vdW-DF2": [5.8, 6.8, 7.6], "r²SCAN+rVV10": [5.7, 6.8, 7.5], "optB88-vdW": [6.0, 7.0, 7.7], "RPBE": [-2.7, -0.2, 1.6], "range": [8.7, 7.2, 6.1], "range_without_RPBE": [0.3, 0.2, 0.2]}}, "from_the_gas": {"about": "Of an ideal gas that is trapped at every collision, and then either leaves or takes this step, on 15 sites a nm². It assumes a free way to where the path begins, which may be a ready hole in the layer, so the real chance may be orders of magnitude lower.", "collisions_per_site_and_s_at_10_Pa": [4500.0, 4100.0, 3700.0], "log10_chance_per_collision_if_the_way_in_is_free": {"rev-vdW-DF2": [0.0, 0.0, 0.0], "r²SCAN+rVV10": [0.0, 0.0, 0.0], "optB88-vdW": [0.0, 0.0, 0.0], "RPBE": [-31.2, -28.0, -25.6], "range": [31.2, 28.0, 25.6], "range_without_RPBE": [0.0, 0.0, 0.0]}}}, "in_rev-vdW-DF2": {"apart": {"Mo((CH3)3CN)2(N(CH3)2)2*": "Mo to 3 Mo; N to 1 Mo (×3)"}, "along_the_path": {"before": {"eV_against_the_top_on_the_structures_mesh": -0.37, "parting_Mo1–N15_Å": 2.01, "bonded": "Mo to 4 Mo; N to 2 Mo (×2); C to 1 Mo; N to 1 Mo"}, "top": {"eV_against_the_top_on_the_structures_mesh": 0.0, "parting_Mo1–N15_Å": 2.43, "bonded": "Mo to 4 Mo; N to 2 Mo (×2); C to 1 Mo; N to 1 Mo"}, "after": {"eV_against_the_top_on_the_structures_mesh": -0.8, "parting_Mo1–N15_Å": 3.45, "bonded": "Mo to 4 Mo; H to 1 Mo; N to 3 Mo; C to 1 Mo; N to 2 Mo; N to 1 Mo"}}, "at_the_top": {"bonds_to_the_slab_Å": {"Mo1–Mo(s)": [2.39, 2.89, 2.98, 3.03], "N15–Mo(s)": [2.04, 2.08], "C21–Mo(s)": [2.68], "N29–Mo(s)": [2.11, 2.2], "N43–Mo(s)": [2.17]}, "own_bonds_Å": {"C2–C6": 1.53, "C6–C7": 1.52, "C6–C11": 1.54, "Mo1–N15": 2.43, "C6–N15": 1.48, "C16–C20": 1.52, "C20–C21": 1.52, "C20–C25": 1.53, "Mo1–N29": 2.02, "C20–N29": 1.5, "Mo1–N34": 2.05, "C30–N34": 1.45, "N34–C35": 1.45, "Mo1–N43": 2.15, "C39–N43": 1.45, "N43–C44": 1.46}, "bader_charge_e": -1.61, "bader_charges_e": {"Mo1": 1.24, "C2": 0.01, "C6": 0.35, "C7": 0.02, "C11": 0.01, "N15": -1.18, "C16": 0.01, "C20": 0.33, "C21": -0.09, "C25": 0.01, "N29": -1.19, "C30": 0.34, "N34": -1.07, "C35": 0.33, "C39": 0.3, "N43": -1.11, "C44": 0.31}, "work_function_eV": {"the_layer_alone": 3.72, "with_it": 3.41}, "wavenumbers_cm-1": "129i 62 79 103 111 115 132 142 146 153 154 164 172 177 195 205 211 225 233 239 241 246 256 262 277 281 283 287 294 302 314 320 326 346 382 386 394 403 413 431 467 472 487 497 508 514 533 538 560 778 785 879 882 895 897 918 923 924 927 929 933 986 999 1007 1010 1010 1027 1051 1058 1098 1116 1121 1127 1136 1144 1178 1184 1203 1205 1206 1208 1278 1285 1320 1328 1332 1350 1355 1360 1367 1376 1384 1389 1393 1394 1400 1405 1410 1412 1417 1421 1426 1427 1431 1436 1437 1438 1440 1450 1455 1466 2691 2692 2727 2764 2766 2818 2826 2840 2849 2852 2878 2891 2902 2932 2943 2952 2964 2988 2994 2999 3013 3019 3023 3028 3034 3045 3051 3071 3074 3079", "to_the_nearest_spectators_Å": ["H28–H(l) 1.92", "H42–H(l) 2.03", "H17–H(l) 2.06"]}}, "notes": ["In RPBE the reactant lies above the free molecule at this structure, so barriers and rates from that state mean little there."], "doubts": ["Some of these results are doubtful; see the notes after them."], "notes_on_the_results": {"doubts": ["On PET-MAD 6 of 56 starts of Mo((CH3)3CN)2(N(CH3)2)2* broke up, so it may split where it reaches the slab, as most of those starts put it in a ready hole in the layer. Its state is only the lowest that stayed whole.", "In rev-vdW-DF2 3 of 7 starts of Mo((CH3)3CN)2(N(CH3)2)2* on the clean face didn't stay as they were. The lowest of those became Mo((CH3)3CN)2(N(CH3)2)* + N(CH3)2*, 1.67 eV below the given state, which may be short-lived."]}, "run_times": ["a search for a fragment's layers with the learned potential PET-MAD (225 atoms): 6,111 s on 16 vCPUs (AMD EPYC).", "anneals by molecular dynamics, and relaxations with a learned potential, and not DFT (141 atoms): 109 s on one shared H100.", "relaxations with a learned potential, and not DFT (141 atoms): 2 s on one shared H100.", "rev-vdW-DF2 relaxation of a slab in our DFT code, 4 runs (141 atoms): 287 to 703 s each on 16 vCPUs (AMD EPYC).", "rev-vdW-DF2 single point on a slab in our DFT code, with a search for lower electronic states, 3 runs (141 to 188 atoms): 62 to 2,631 s each on 16 vCPUs (AMD EPYC, Intel Xeon).", "a search for a fragment's poses with the learned potential PET-MAD (146 atoms): 4,624 s on 16 vCPUs (Intel Xeon).", "a search for a step's saddles with the learned potential PET-MAD, 2 runs (146 to 188 atoms): 1,577 to 3,995 s each on 16 vCPUs (Intel Xeon).", "a search for a fragment's poses among spectators with the learned potential PET-MAD (188 atoms): 2,800 s on 16 vCPUs (AMD EPYC).", "rev-vdW-DF2 search for a saddle and its ends in our DFT code, with the learned potential PET-MAD choosing the steps (188 atoms): 4,927 s on 16 vCPUs (Intel Xeon).", "r²SCAN+rVV10 single point on a slab in our DFT code, with a search for lower electronic states, 2 runs (141 to 188 atoms): 351 to 504 s each on 16 vCPUs (AMD EPYC, Intel Xeon).", "optB88-vdW single point on a slab in our DFT code, with a search for lower electronic states, 2 runs (141 to 188 atoms): 76 to 129 s each on 16 vCPUs (AMD EPYC, Intel Xeon).", "RPBE single point on a slab in our DFT code, with a search for lower electronic states, 2 runs (141 to 188 atoms): 66 to 69 s each on 16 vCPUs (AMD EPYC).", "rev-vdW-DF2 force constants of an adsorbate by finite differences in our DFT code, 8 runs (188 atoms): 1,259 to 3,903 s each on 16 vCPUs (AMD EPYC, Intel Xeon)."]}